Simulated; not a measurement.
{"formula": "MoPt2GeSi2", "space_group": "Pmc2_1", "property": "relaxed structure and formation energy", "method": {"name": "r²SCAN", "program": "our DFT code", "known_error": "On alloys and other crystals with few anions or none in our tests, it missed measured formation enthalpies by 0.05 eV per atom and volumes by 1.5% on average. Its competing phases and elements may have used any of our builds. Put on one zero, their energies agreed within 0.13 meV per atom in nine of ten, but about one magnetic run in fifty ended in another state."}, "notes": ["A learned potential took the relaxation's first steps, and DFT finished it. No distortion of lower symmetry was looked for, except any that an order of spins or orbitals brings, so the crystal may be unstable against one.", "The values with spin–orbit coupling rest on a further run, with no atom moved. All the others leave it out. In our tests on six compounds, our DFT code and VASP differed by 0.01 eV per atom on average in the coupling's effect on the formation energy.", "The hull is built from a list of measured and predicted phases of these elements, in the same method. Most of those were relaxed by a learned potential and then loosely by DFT, which in a few left the potential's cell as it was.", "In our tests the cohesive energies of 22 transition metals missed by 0.4 eV per atom on average, and a compound carries its elements' errors in proportion.", "The states at the Fermi level are averaged over about 0.1 eV.", "A label such as Pt1 counts that element's sites, in the structure's order.", "The formation energy is relative to bcc Mo, fcc Pt, diamond Ge and diamond Si.", "Our list of phases has no other structure of this formula, so none was compared."], "values": {"formation_energy_eV_per_atom": -0.552, "energy_above_hull_meV_per_atom": 5, "cohesive_energy_eV_per_atom": 5.59, "band_gap_eV": 0.0, "states_at_fermi_level_per_eV_per_atom": 0.2, "unenhanced_sommerfeld_coefficient_mJ_per_K2_per_mol_of_atoms": 0.47, "density_g_per_cm3": 11.23, "volume_Å3_per_atom": 15.15, "magnetic_order": "none", "formation_energy_with_spin_orbit_eV_per_atom": -0.533, "band_gap_with_spin_orbit_eV": 0.0, "states_at_fermi_level_with_spin_orbit_per_eV_per_atom": 0.2, "dimensions_of_bonding": 3, "is_polar": true, "nearest_neighbours_Å": {"Pt–Si": 2.37, "Pt–Ge": 2.52, "Mo–Si": 2.53}, "neighbours": {"Mo": "5 Si (2 at 2.53, 2 at 2.54 and 1 at 2.72 Å), 2 Ge at 2.60 Å, 3 Pt (1 at 2.91, 1 at 2.92 and 1 at 3.02 Å) and 2 Mo at 3.36 Å", "Pt1": "3 Si (1 at 2.37 and 2 at 2.41 Å), 2 Ge at 2.60 Å, 3 Mo (1 at 2.91, 1 at 2.92 and 1 at 3.02 Å) and 2 Pt at 2.97 Å", "Pt2": "4 Si (2 at 2.44 and 2 at 2.71 Å), 2 Ge at 2.52 and 2.58 Å and 4 Pt (2 at 2.84 and 2 at 2.97 Å)", "Ge": "4 Pt (1 at 2.52, 1 at 2.58 and 2 at 2.60 Å), 2 Mo at 2.60 Å and 3 Si (2 at 2.77 and 1 at 3.17 Å)", "Si1": "5 Pt (1 at 2.37, 2 at 2.44 and 2 at 2.71 Å), 1 Mo at 2.72 Å and 2 Ge at 2.77 Å", "Si2": "2 Pt at 2.41 Å, 4 Mo (2 at 2.53 and 2 at 2.54 Å), 2 Si at 3.03 Å and 1 Ge at 3.17 Å"}, "shortest_distances_of_other_pairs_Å": {"Ge–Ge": 3.51}, "lowest_mixture_of_other_formulas": [{"formula": "MoPt2Si3", "space_group": "Pmc2_1", "share_of_atoms": 0.524, "formation_energy_eV_per_atom": -0.646, "structure_is_from": "the Materials Project"}, {"formula": "Pt2Ge3", "space_group": "Pnma", "share_of_atoms": 0.278, "formation_energy_eV_per_atom": -0.408, "structure_is_from": "the Materials Project"}, {"formula": "Mo5Si3", "space_group": "I4/mcm", "share_of_atoms": 0.127, "formation_energy_eV_per_atom": -0.399, "structure_is_from": "the Materials Project"}, {"formula": "Pt2Si", "space_group": "I4/mmm", "share_of_atoms": 0.071, "formation_energy_eV_per_atom": -0.769, "structure_is_from": "the Materials Project"}], "energy_above_that_mixture_meV_per_atom": 5}, "structure": {"cell": {"a": 3.511, "b": 9.318, "c": 5.556}, "sites": [["Mo", "2a", 0, 0.1015, 0], ["Pt", "2a", 0, 0.2124, 0.4893], ["Pt", "2b", 0.5, 0.4696, 0.5008], ["Ge", "2b", 0.5, 0.2754, 0.8176], ["Si", "2a", 0, 0.377, 0.1635], ["Si", "2b", 0.5, 0.0648, 0.3256]], "relaxed_in": "r²SCAN", "before_relaxation": {"source": "a calculated one from the Open Quantum Materials Database", "space_group": "Pmc2_1", "cell": {"a": 3.532, "b": 9.367, "c": 5.588}, "sites": [["Mo", "2a", 0, 0.1018, 0], ["Pt", "2a", 0, 0.2111, 0.4899], ["Pt", "2b", 0.5, 0.468, 0.4966], ["Ge", "2b", 0.5, 0.2752, 0.8174], ["Si", "2a", 0, 0.3778, 0.1644], ["Si", "2b", 0.5, 0.0634, 0.3245]]}}, "notes_on_the_results": {"notes": ["No lower state came from starting with parallel spins.", "Its electrons could fill whole bands, but these overlap the next by at least 1.97 eV."]}, "run_times": {"relaxation_and_ground_state": ["The learned potential PET-MAD, first guess at the structure, which DFT may not use (12 atoms): 12 s on 4 vCPUs (AMD EPYC).", "Our DFT code, r²SCAN single point, 4 runs (12 atoms): from 14 s (60 k-points, spin-polarised) to 29 s (180 k-points, spin-polarised, light settings) on 4 vCPUs (AMD EPYC), summing to 81 s.", "Our DFT code, r²SCAN single point (12 atoms, 504 k-points): 9 s on 16 vCPUs (AMD EPYC).", "Our DFT code, r²SCAN relaxation (12 atoms, 210 k-points, 7 steps): 15 s on 16 vCPUs (AMD EPYC).", "Our DFT code, r²SCAN single point with band energies (12 atoms, 240 k-points, bands at 224 k-points): 21 s on 16 vCPUs (AMD EPYC).", "Our DFT code, r²SCAN single point with density of states (12 atoms, 96 k-points, 768-point k-mesh for the density of states): 14 s on 16 vCPUs (AMD EPYC).", "Our DFT code, r²SCAN+SOC single point with density of states (12 atoms, 96 k-points, 768-point k-mesh for the density of states): 37 s on 16 vCPUs (AMD EPYC).", "Together these used 32 vCPU-minutes."]}}